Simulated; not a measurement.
{"step": "Zn(C2H5)Cl* → Zn(C2H5)* + Cl*", "face": "Ni(111)", "about": "Part of a network of reactions for the thermal atomic layer deposition of Ni on itself. The slab was cut from the crystal at rev-vdW-DF2's lattice (a = 3.497 Å), and is 6.1 Å thick, with its lowest 50% of atoms held. It's a magnet in rev-vdW-DF2, with up to 0.7 μB on an atom, and the learned potentials that proposed its structures take no spin. In rev-vdW-DF2's tests of this slab with Cl, CO and an adatom, a finer k-mesh than the energies' moved an energy of adsorption by up to 0.01 eV (0.8%), a wider cell (where the site was the same) by 0.007 eV (0.4%), and more held layers by 0.01 eV (0.6%), where the percentages are of those energies' mean size. r²SCAN+rVV10 makes the clean slab a stronger magnet than rev-vdW-DF2 does (0.81 μB an atom against 0.65), and can stand apart on it: counted from CH₄ and H₂, it puts a C atom 0.48 eV higher, against at most 0.13 on the pure metals without spin.", "method": "Plane-wave PAW DFT in our DFT code. rev-vdW-DF2 made the structures and vibrations, from starts that learned potentials proposed, and r²SCAN+rVV10, optB88-vdW and RPBE are single points on those structures. optB88-vdW is close kin to rev-vdW-DF2, so their agreement shows little, and RPBE has no dispersion, so it binds large fragments too weakly. A star marks what is adsorbed. Each fragment is alone in its cell on a clean face, where a film that grows is crowded and rough. Energies are electronic, with no zero-point energy unless they say so. The slab is Ni64, with its lowest 32 atoms held, in a cell of 0.85 nm² by 25 Å, with a dipole correction. Its k-mesh is 2×2 shifted for structures and 3×3 shifted for energies, which are extrapolated from a Gaussian smearing of 0.2 eV. Each energy had a search for lower electronic states. rev-vdW-DF2's also tested for a magnet, and the other methods have spin only where it found one. Wavenumbers are with the slab held still, so by the reduced mass the stretch of a bond to one of its atoms is too low, by up to about half where that atom is much the lighter. Reactants and products are each at their lowest found, and apart, from runs that aren't among those timed here. Free molecules and solids were relaxed in rev-vdW-DF2 too, in cells and meshes of their own, and each method has one cutoff for them and the slab. Atoms count as bonded within 1.22 times the sum of their covalent radii plus 0.1 Å, and hollows of different stacking aren't told apart.", "search": "The learned potential PET-MAD began 18 scans and 40 guesses with the bonds half made, and refined the lowest, which it also tried at 24 other places. Another learned potential climbed from 32 copies of the lowest tops. DFT tried 2 of the lowest paths, and a lower one may exist. Moves between sites and conformers are taken to be faster than the step. One calculator jumped between all these structures, which is the likely cause of any warning on its trajectory's energy.", "known_errors": ["Against 15 barriers of small molecules on Ru, Rh, Ir and NiAl, derived from measurements (three are those of functionals that match molecular beams, one of them RPBE), the mean absolute error was 0.41 eV (46% of the mean size) in rev-vdW-DF2, 0.50 (55%) in r²SCAN+rVV10, 0.35 (39%) in optB88-vdW and 0.16 (18%) in RPBE. On average rev-vdW-DF2 put the 7 from the gas 0.56 eV (77%) too low, the 5 splittings on the surface 0.29 eV (31%) too low and the 3 recombinations 0.28 eV (22%) too high. In rev-vdW-DF2, 29 differences between them of over 0.2 eV (0.87 on average) were 58% off, and 86% had the right sign. So rev-vdW-DF2 missed our pass mark (0.2 eV and 25%, with differences under 50% off and 85% right in sign). RPBE met it. Trends between faces are barely tested. No measured case had a halogen, a precursor or a large ligand, or was on Mo or a silicide.", "In all 26 whole reactions that were checked against tabulated enthalpies (of metal halides, carbonyls and RuO₄), all four methods put the way from the gaseous precursor to the film too far uphill, by a mean 1.6 to 1.9 eV a molecule (47% to 57% of the mean size). Their spread doesn't show this error, and how it's shared among the steps is unknown.", "A random 162 steps were searched again on PET-MAD alone, about three times as hard and from another seed. In rev-vdW-DF2 its top was over 0.1 eV lower (about 14% of a typical barrier) in 24, and that much higher in 11. Only 10 of the lower ones were converged saddles that lead to the products, and those were at most 0.5 eV lower.", "As a test of the program alone, VASP made r²SCAN+rVV10 single points on the same structures for 1099 steps of smaller fragments without spin. Its barriers differed from our DFT code's by a mean 0.004 eV (0.6% of their mean size), and by at most 0.03."], "outcome": "On the lowest proposed path DFT found no saddle, and its start relaxed straight to the products. The top is no stationary point: DFT relaxed it with its reacting coordinates held where PET-MAD's path was highest, and with springs on any other bond within the adsorbate that was about to part. Its distances from the slab were held too, as a first relaxation slid away from that point or was otherwise unsound.", "top_above_the_free_molecule_eV": {"rev-vdW-DF2": -1.53, "r²SCAN+rVV10": -1.8, "optB88-vdW": -1.6, "RPBE": -0.45, "range": "1.35 eV, 100% of their mean size (0.27 eV without RPBE)", "signs": "agree"}, "rates": {"about": "By transition-state theory, at kT/h over the highest in free energy of the top and the two sides, with no tunnelling, diffusion or count of equivalent paths. Where two fragments meet, a constant is per site, and is to be multiplied by both coverages. The adsorbate's atoms vibrate harmonically on a rigid slab, with imaginary modes and those under 50 cm⁻¹ raised to that, which understates the entropy of what is loosely bound.", "°C": [200, 300, 400], "backward": {"rev-vdW-DF2_zero_point_change_to_the_top_eV": -0.01, "rev-vdW-DF2_prefactor_over_the_top_at_300_°C_per_s": "3.5e+12", "log10_rate_constant_per_s": {"rev-vdW-DF2": [7.5, 8.4, 9.0], "r²SCAN+rVV10": [7.0, 8.0, 8.7], "optB88-vdW": [8.1, 8.9, 9.4], "RPBE": [7.2, 8.1, 8.8], "range": [1.1, 0.9, 0.7], "range_without_RPBE": [1.1, 0.9, 0.7]}}}, "in_rev-vdW-DF2": {"apart": {"Zn(C2H5)*": "Zn to 3 Ni", "Cl*": "Cl to 3 Ni"}, "along_the_path": {"top": {"eV_against_the_top_on_the_structures_mesh": 0.0, "parting_Zn1–Cl9_Å": 2.53, "bonded": "Zn to 3 Ni; Cl to 1 Ni"}, "after": {"eV_against_the_top_on_the_structures_mesh": -0.41, "parting_Zn1–Cl9_Å": 3.87, "bonded": "Zn to 3 Ni; Cl to 3 Ni"}}, "at_the_top": {"bonds_to_the_slab_Å": {"Zn1–Ni(s)": [2.46, 2.47, 2.52], "Cl9–Ni(s)": [2.19]}, "own_bonds_Å": {"Zn1–C2": 1.98, "C2–H3": 1.1, "C2–H4": 1.1, "C2–C5": 1.52, "C5–H6": 1.1, "C5–H7": 1.1, "C5–H8": 1.1, "Zn1–Cl9": 2.53}, "bader_charge_e": -0.16, "bader_charges_e": {"Zn1": 0.58, "C2": -0.24, "H3": 0.0, "H4": 0.0, "C5": 0.04, "H6": -0.0, "H7": -0.01, "H8": -0.01, "Cl9": -0.5}, "work_function_eV": {"clean": 5.33, "with_it": 5.16}, "d_band_centre_of_the_bonded_atoms_when_clean_eV": -1.46, "moment_of_the_cell_μB": {"clean": 41.45, "with_it": 41.07}, "largest_move_of_a_slab_atom_Å": 0.13, "wavenumbers_cm-1": "50i 38 44 51 63 70 134 144 222 226 249 484 597 887 919 997 1101 1204 1357 1399 1431 1436 2906 2938 2956 2969 2995", "structure_Å": "Zn1 0.00 0.00 2.02; C2 -0.67 -0.72 3.73; H3 -0.87 0.16 4.36; H4 0.20 -1.25 4.16; C5 -1.88 -1.63 3.61; H6 -2.21 -2.00 4.60; H7 -2.74 -1.11 3.15; H8 -1.68 -2.51 2.98; Cl9 1.94 1.61 2.22; Ni(s) -1.22 -0.78 0.02; Ni(s) 1.26 -0.81 -0.02; Ni(s) -0.01 1.37 -0.04; Ni(s) 2.49 1.35 0.12"}}, "notes": ["Zn(C2H5)Cl* has no energy, as it relaxed to Zn(C2H5)* + Cl*.", "No barrier was sought between the gas and its adsorbed state."], "run_times": ["a search for a fragment's poses with the learned potential PET-MAD (73 atoms): 611 s on 16 vCPUs (AMD EPYC).", "a search for a step's saddles with the learned potential PET-MAD (73 atoms): 944 s on 16 vCPUs (AMD EPYC).", "rev-vdW-DF2 search for a saddle and its ends in our DFT code, with the learned potential PET-MAD choosing the steps, 3 runs (73 atoms): 541 to 9,162 s each on 16 vCPUs (AMD EPYC, Intel Xeon).", "rev-vdW-DF2 relaxation of a slab in our DFT code (64 atoms): 78 s on 16 vCPUs (AMD EPYC).", "rev-vdW-DF2 single point on a slab in our DFT code, with a search for lower electronic states, 3 runs (64 to 73 atoms): 123 to 384 s each on 16 vCPUs (AMD EPYC, Intel Xeon).", "r²SCAN+rVV10 single point on a slab in our DFT code, with a search for lower electronic states, 2 runs (64 to 73 atoms): 859 to 1,177 s each on 16 vCPUs (AMD EPYC, Intel Xeon).", "optB88-vdW single point on a slab in our DFT code, with a search for lower electronic states, 2 runs (64 to 73 atoms): 342 to 463 s each on 16 vCPUs (Intel Xeon).", "RPBE single point on a slab in our DFT code, with a search for lower electronic states, 2 runs (64 to 73 atoms): 187 to 475 s each on 16 vCPUs (Intel Xeon).", "searches for saddles and their ends with a learned potential, and not DFT (73 atoms): 23 s on one shared H100.", "rev-vdW-DF2 relaxation of a held top in our DFT code, with the learned potential PET-MAD choosing the steps (73 atoms): 171 s on 16 vCPUs (Intel Xeon).", "rev-vdW-DF2 force constants of an adsorbate by finite differences in our DFT code, 2 runs (73 atoms): 759 to 974 s each on 16 vCPUs (Intel Xeon)."]}